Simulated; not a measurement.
{"formula": "Rb2NpO2Cl4", "space_group": "C2/m", "property": "Bader charges", "method": {"name": "r²SCAN+U (U = 1 eV on Np), with Bader's analysis of the density", "program": "our DFT code", "known_error": "In our tests on over 100 crystals, our DFT code's and VASP's mean charges of an element differed by 0.01 e in the median, and by about 0.3 e at most, in perchlorates, where our DFT code's match a calculation with all the electrons."}, "notes": ["A Bader charge is not an oxidation state: in a salt it's usually smaller, and in an alloy it also counts how the atoms share the space.", "Our own script averages the atoms' charges, and gives any maximum of the density on a bond between two like atoms of a non-metal or metalloid to those atoms.", "The values leave out spin–orbit coupling.", "The remaining notes are on the crystal's structure and ground state.", "The ground state's moments on neptunium are the spins alone, without the orbital moments that spin–orbit coupling brings. The real moments on neptunium, and their order, may be quite different, or they may vanish.", "With spin–orbit coupling a gap in r²SCAN+U is usually too narrow, so it needn't be nearer the real one than the gap without.", "r²SCAN+U can choose the wrong magnetic order, or give one to a crystal that really has none."], "caution": "The crystal's structure or ground state is in some doubt; see the notes after the results.", "structure": {"cell": {"a": 11.501, "b": 7.557, "c": 5.614, "beta": 99.39}, "sites": [["Rb", "4i", 0.3362, 0, 0.6865], ["Np", "2a", 0, 0, 0], ["O", "4i", 0.1188, 0, 0.2397], ["Cl", "8j", 0.1054, 0.2566, 0.7887]], "relaxed_in": "r²SCAN+U (U = 1 eV on Np)", "starting_structure": "a calculated one, made by putting other elements into a structure from the Materials Project or the Crystallography Open Database and relaxing it with the learned potential PET-OMat"}, "values": {"mean_charges_e": {"Rb": 0.89, "Np": 2.73, "O": -0.87, "Cl": -0.69}, "mean_basin_volumes_Å3": {"Rb": 28.4, "Np": 15.9, "O": 18.7, "Cl": 32.7}}, "ground_state": {"method": "r²SCAN+U", "program": "our DFT code", "energy_above_hull_meV_per_atom": 0, "magnetic_order": "ferromagnetic", "kind_of_order_is_decided_in_this_method": false}, "notes_on_the_results": {"notes": ["The remaining notes are on the crystal's structure and ground state.", "The magnetic order is undecided, since the lowest states are too close to rank with confidence.", "The gap depends on the order: in r²SCAN+U and on the same k-points, another state, with opposed spins and no net moment, has a gap that is 0.07 eV wider."]}, "run_times": {"this_property": ["Our DFT code, r²SCAN+U single point with Bader charges (9 atoms, 180 k-points, spin-polarised): 21 s on 16 vCPUs (Intel Xeon)."]}}